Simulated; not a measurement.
{"formula": "CdSnCl4", "space_group": "P2/m", "property": "Bader charges", "method": {"name": "r²SCAN+rVV10, with Bader's analysis of the density", "program": "our DFT code", "known_error": "In our tests on over 100 crystals, our DFT code's and VASP's mean charges of an element differed by 0.01 e in the median, and by about 0.3 e at most, in perchlorates, where our DFT code's match a calculation with all the electrons."}, "notes": ["A Bader charge is not an oxidation state: in a salt it's usually smaller, and in an alloy it also counts how the atoms share the space.", "Our own script averages the atoms' charges, and gives any maximum of the density on a bond between two like atoms of a non-metal or metalloid to those atoms.", "The values leave out spin–orbit coupling.", "The remaining notes are on the crystal's structure and ground state.", "The gap of a halide in r²SCAN+rVV10 is typically 25 to 35% too narrow, by our tests."], "structure": {"cell": {"a": 5.785, "b": 3.96, "c": 7.096, "beta": 91.62}, "sites": [["Cd", "1a", 0, 0, 0], ["Sn", "1f", 0, 0.5, 0.5], ["Cl", "2m", 0.2616, 0, 0.3126], ["Cl", "2n", 0.2436, 0.5, 0.8544]], "relaxed_in": "r²SCAN+rVV10", "starting_structure": "a calculated one from the Alexandria database"}, "values": {"mean_charges_e": {"Cd": 1.22, "Sn": 1.33, "Cl": -0.64}, "mean_basin_volumes_Å3": {"Cd": 16.2, "Sn": 22.6, "Cl": 30.7}}, "ground_state": {"method": "r²SCAN+rVV10", "program": "our DFT code", "energy_above_hull_meV_per_atom": 63, "magnetic_order": "none"}, "run_times": {"this_property": ["Our DFT code, r²SCAN+rVV10 single point with Bader charges (6 atoms, 224 k-points): 25 s on 4 vCPUs (Intel Xeon)."]}}